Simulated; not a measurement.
{"formula": "MgAlCrO4", "space_group": "Imma", "property": "surface energy and band edges", "of": {"face": "(0 1 3)", "terminations": ["2 O, with O at 0.16 Å beneath it as cut", "Cr, with 2 O at 0.47 Å beneath it as cut"]}, "method": {"name": "r²SCAN+U (U = 1 eV on Cr) on a slab", "program": "dft"}, "notes": ["The cut breaks 9.0 Cr–O (1.99 to 2.00 Å), 7.2 Al–O (1.91 Å) and 3.6 Mg–O (1.97 Å) bonds per nm², for the two new faces together.", "The slab's two sides differ, so its energy and stress are their means, and any pair of numbers is in the order of the terminations.", "With a U, the d or f electrons at a face may have several states, and no other was sought.", "The slab is bare and stoichiometric. A learned potential (PET-OMat) chose its cut.", "The remaining notes are on the crystal's structure and ground state.", "In our tests on oxides, the gap in r²SCAN with a U missed measured ones by 0.5 eV on average, and was about as often too wide as too narrow.", "r²SCAN+U can choose the wrong magnetic order, or give one to a crystal that really has none."], "caution": "Some of these results are doubtful; see the notes after them.", "structure": {"cell": {"a": 5.765, "b": 5.825, "c": 8.265}, "sites": [["Mg", "4e", 0, 0.25, 0.6254], ["Al", "4c", 0.25, 0.25, 0.25], ["Cr", "4a", 0, 0, 0], ["O", "8h", 0, 0.0296, 0.2412], ["O", "8i", 0.2331, 0.25, 0.0198]], "relaxed_in": "r²SCAN+U (U = 1 eV on Cr)", "starting_structure": "a calculated one, made by putting other elements into a structure from the Materials Project or the Crystallography Open Database and relaxing it with the learned potential PET-OMat", "slab": {"atoms": 224, "thickness_A": 19.9, "surface_cell": {"a": 5.76, "b": 19.33, "gamma": 90.0}}}, "values": {"mean_surface_energy_J_per_m2": null, "ionisation_energy_eV": null, "electron_affinity_eV": null}, "ground_state": {"method": "r²SCAN+U", "program": "dft", "energy_above_hull_meV_per_atom": 2, "magnetic_order": "antiferromagnetic"}, "notes_on_the_results": {"notes": ["As cut, the slab has an electric field inside, from a polar cut or from charge that passes between its sides, and it wasn't relaxed. Another termination of this face needn't have one. Such a field tilts a slab's levels, and makes its energy depend on its thickness. So its figures are unreliable, and none is given as a value."], "on_the_method": {"known_error": "None applies, since it gives no value."}}, "run_times": {"this_property": ["The learned potential PET-OMat, first guess at the structure, which DFT may not use (28 atoms): 7 s on 4 vCPUs (Intel Xeon).", "The learned potential PET-OMat, screening and relaxations of candidate slabs, 6 runs: from 13 s (at most 96 atoms) to 5.8 min (at most 200 atoms, 6 faces) on 16 vCPUs, summing to 17 min.", "r²SCAN+U relaxation in a fixed cell, 6 runs (spin-polarised, cell with vacuum): from 56 s (84 atoms, 4 k-points, 5 steps) to 34 min (224 atoms, 8 k-points, 8 steps) on 16 vCPUs, summing to 44 min.", "r²SCAN+U single point, 3 runs (spin-polarised): from 25 s (28 atoms, 54 k-points) to 2.6 min (84 atoms, 9 k-points, cell with vacuum) on 4 vCPUs (Intel Xeon), summing to 3.5 min.", "r²SCAN+U single point, 21 runs (spin-polarised): from 9 s (28 atoms, 60 k-points) to 21 min (84 atoms, 100 k-points, cell with vacuum) on 16 vCPUs, summing to 90 min.", "r²SCAN+U single point (224 atoms, 30 k-points, spin-polarised, cell with vacuum): 19 min on 32 vCPUs (Intel Xeon).", "r²SCAN+U single point with band energies, 3 runs (spin-polarised, cell with vacuum): from 3.2 min (140 atoms, 9 k-points, bands at 16 k-points) to 64 min (224 atoms, 10 k-points, bands at 13 k-points) on 16 vCPUs, summing to 73 min.", "r²SCAN+U single point with band energies (28 atoms, 24 k-points, bands at 1 k-point, spin-polarised): 20 s on 4 vCPUs (Intel Xeon).", "HSE06 single point with band energies (28 atoms, 24 k-points, bands at 2 k-points, spin-polarised): 82 s on 16 vCPUs (Intel Xeon).", "HSE06 single point, 3 runs (spin-polarised, cell with vacuum): from 2.8 min (56 atoms, 9 k-points) to 11 min (140 atoms, 3 k-points) on 16 vCPUs, summing to 21 min.", "Together these used 76 vCPU-hours.", "These runs were for 7 cuts of its faces together."]}}